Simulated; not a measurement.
{"title": "Diffusion of Zn through RhSi, by Si vacancies", "series": ["Guests in RhSi, on the Si site", "Zn in silicides, on a non-metal's site"], "method": "Plane-wave PAW DFT in our DFT code, in a neutral periodic cell of the ideal crystal, of fixed size, at 0 K, with no zero-point energy or spin–orbit coupling. The learned potential PET-OMat-S 1.0 proposed starting structures, and gives none of the values. r²SCAN relaxed them with quicker settings: a 2×2×2 k-mesh, a smearing of 0.2 eV, coarser grids, larger cores for a host's late metals, and plane waves that fade out around 390 eV. r²SCAN's energies are single points at those structures, on a 6×6×5 mesh (interpolated from a coarser one) with that cutoff at 450 eV and a search for lower electronic and magnetic states, and are extrapolated from a smearing of 0.1 eV to none. PBEsol, RPBE and optB86b-vdW gave single points on the coarse mesh, with spin only where r²SCAN has moments and with those structures stretched to each one's own lattice, and take r²SCAN's correction for the mesh.", "search": "The potential found 24 forms and tried 79 paths between them. r²SCAN then made 17 relaxations, screened the saddles that could matter by single points, and made 8 climbing-image elastic bands, from bent starts. No saddle's vibrations were calculated. The search allows one vacancy, within 4.9 Å of the guest, and at most one host atom on a wrong site, so it leaves out clusters of vacancies. This is diffusion through the perfect lattice, while in a real film grain boundaries are often much faster.", "definitions": "The migration barrier is the highest saddle of the lowest path found on which the guest can travel without end, over the defect's lowest form. The pair has to travel as a whole, so the vacancy must also get round the guest, or leave it and come back. A binding energy is positive where the two attract. The activation energies are the highest saddle over the lone guest on its site, with and without the cost of making the vacancy, and hold at low temperature while few guests are paired. But where a vacancy costs less than the binding energy, most guests on these sites are paired in equilibrium, so the one with equilibrium vacancies counts from the pair, and equals the migration barrier. Clusters aren't allowed for. A guest that prefers another sort of site has to pay that difference too. A removed host atom goes to a reservoir at either of two limits. Each is where the host meets that pure element (face-centred cubic Rh; diamond-cubic Si) or, if that comes first, where the other element's vacancies cost nothing. Each method has its own limits, which are named as in r²SCAN. These are outer bounds, which ignore antisites, the host's other compounds and any that the guest would form. A relaxation volume is by how much the defect would swell the crystal at a fixed shape (which the bulk modulus also assumes), and directions are on the conventional cell's three axes.", "known_errors": "Against measurements, the main method's activation energies with equilibrium vacancies, taken at a pure element's chemical potential or midway between the two and not at these records' narrower limits, were 51% off on average (2.25 eV, and at worst 101% too high, for Mo in MoSi₂) for 10 cases in TiC, ZrC, NbC, NiAl, MoSi₂, TiSi₂, CoSi₂ and TiN, and 9 were too high. That misses our mark for the values. The other functionals erred alike. The cell's size and the search's limits explain a part. The rest, which wasn't tested, is probably that real samples are off stoichiometry, and diffuse by clusters of defects or along boundaries. So diffusion in a real film may be many decades faster. The barrier wasn't checked apart from the other terms. In tests, a final mesh 1.6 times as dense moved 9 barriers by 0.01 eV on average (0.4% of their size, and 0.03 eV at most), and 21 vacancies' formation energies by 0.03 eV on average (1.4% of their size, and 0.13 eV at most). Cells of twice the size moved 14 barriers by 0.09 eV on average (3.0% of their size, and 0.39 eV at most), and 12 vacancies' formation energies by 0.07 eV on average (2.3% of their size, and 0.29 eV at most). VASP in our DFT code's place moved 7 barriers by 0.01 eV on average (0.3% of their size, and 0.02 eV at most), and 4 vacancies' formation energies by 0.01 eV on average (0.3% of their size, and 0.02 eV at most). The search can miss a lower path or form. Of 53 routes that a test searched again, twice as hard and with other potentials, 4 ended with a saddle or a resting form over 0.1 eV lower, and 2 with one that much higher, by up to 23% of the barrier. Binding energies are less sure in proportion. The denser mesh moved 7 of them by 0.03 eV on average (9% of their size, and 0.06 eV at most), and the larger cells moved 10 by 0.04 eV (10%, and 0.14 eV at most).", "host": {"name": "RhSi", "structure": "MnP type", "space_group": "Pnma (62)", "r²SCAN lattice constants, Å": [5.545, 3.092, 6.376], "r²SCAN bulk modulus, GPa": 218, "supercell": "96 sites, at least 11.26 Å from their images", "formation energy, eV per atom": {"r²SCAN": -0.85, "PBEsol": -0.88, "RPBE": -0.79, "optB86b-vdW": -0.78}, "r²SCAN mean Bader charges, e": {"Rh": -0.81, "Si": 0.81}, "r²SCAN chemical potentials, in eV from the pure elements'": {"Rh-rich": {"Rh": 0.0, "Si": -1.69}, "Si-rich": {"Rh": -1.69, "Si": 0.0}}}, "values": {"migration barrier, eV": {"r²SCAN": 0.78, "PBEsol": 0.75, "RPBE": 0.74, "optB86b-vdW": 0.74}, "vacancy's formation energy, eV": {"against pure Si": {"r²SCAN": 3.07, "PBEsol": 3.29, "RPBE": 2.79, "optB86b-vdW": 3.06}, "Rh-rich": {"r²SCAN": 1.38, "PBEsol": 1.52, "RPBE": 1.21, "optB86b-vdW": 1.49}, "Si-rich": {"r²SCAN": 3.07, "PBEsol": 3.29, "RPBE": 2.79, "optB86b-vdW": 3.06}}, "activation energy with equilibrium vacancies, eV": {"Rh-rich": {"r²SCAN": 1.99, "PBEsol": 2.18, "RPBE": 1.8, "optB86b-vdW": 2.11}, "Si-rich": {"r²SCAN": 3.68, "PBEsol": 3.95, "RPBE": 3.38, "optB86b-vdW": 3.68}}, "binding energy of the lowest pair, eV": {"r²SCAN": 0.17, "PBEsol": 0.08, "RPBE": 0.16, "optB86b-vdW": 0.12}, "activation energy at a fixed concentration of vacancies, eV": {"r²SCAN": 0.61, "PBEsol": 0.66, "RPBE": 0.59, "optB86b-vdW": 0.62}, "r²SCAN binding energy of a pair 4.83 Å apart, partly with the quicker settings, eV": -0.02, "the path's highest hop that moves the guest": {"in which": "the guest moves 2.42 Å", "its top over the lowest pair, eV": {"r²SCAN": 0.64, "PBEsol": 0.66, "RPBE": 0.55, "optB86b-vdW": 0.63}}, "directions": "That barrier is for travel along [0 1 0] or any equivalent. A vacancy that goes further than 4.9 Å from the guest wasn't tried, and might open more directions at that barrier.", "migration barrier in all three dimensions (an upper bound), eV": {"r²SCAN": 1.72, "PBEsol": 1.87, "RPBE": 1.63, "optB86b-vdW": 1.72}, "agreement": "r²SCAN, PBEsol, RPBE and optB86b-vdW put the migration barrier from 0.74 to 0.78 eV, a spread of 5% of r²SCAN's value."}, "rates": {"about": "Each is log₁₀ of a rate in s⁻¹, as ν exp(−E/kT) with that functional's energy. ν is 7.5 THz, the frequency in a sine-shaped well of the limiting hop's r²SCAN height, length and mass. That leaves out the entropy and the number of equivalent hops, which can add two or more decades, and an error of 0.1 eV is 0.75 decades at 400 °C.", "one pair's passages over the highest saddle": {"100 °C": {"r²SCAN": 2.4, "PBEsol": 2.8, "RPBE": 2.8, "optB86b-vdW": 2.8}, "400 °C": {"r²SCAN": 7.1, "PBEsol": 7.3, "RPBE": 7.3, "optB86b-vdW": 7.3}, "800 °C": {"r²SCAN": 9.2, "PBEsol": 9.4, "RPBE": 9.4, "optB86b-vdW": 9.4}}}, "the lowest form, in r²SCAN": {"form": "The guest is on a site of Si, 0.15 Å from its centre. Empty site: Si (2.5 Å from the guest).", "guest's nearest atoms' distances, Å": {"Rh": [2.51, 2.53, 2.54, 2.55, 2.58, 2.69], "Si": [2.58, 2.83, 3.14]}, "guest's Bader charge, e": 0.4, "guest's Bader volume, Å³": 12.1, "guest's moment, μB": 0.0, "relaxation volume, Å³": -1.6, "atoms around the guest (x y z from it, Å)": "Rh 1.88 0.12 -1.65; Rh -0.99 -1.50 1.78; Rh -0.95 0.15 -2.35; Rh -1.04 1.66 1.65; Rh 1.80 -1.51 1.06; Si -1.98 1.53 -0.64; Rh 1.79 1.73 1.03; Si 0.00 -2.83 0.04; Si 0.04 3.13 0.07"}, "the highest saddle, in r²SCAN": {"on a hop in which": "an atom of Si moves 1.53 Å", "that atom's nearest atoms' distances, Å": {"Rh": [2.3, 2.36, 2.39, 2.41, 2.9], "Zn": [2.35], "Si": [2.94]}, "guest's nearest atoms' distances, Å": {"Si": [2.35, 2.88], "Rh": [2.43, 2.49, 2.54, 2.56, 2.61, 2.63]}, "guest's Bader charge, e": 0.35, "guest's Bader volume, Å³": 11.5, "guest's moment, μB": 0.0, "relaxation volume, Å³": -0.1, "atoms around the guest (x y z from it, Å)": "Si -2.25 0.62 -0.27; Rh 1.71 0.09 -1.71; Rh 1.63 -1.59 1.02; Rh -1.20 -1.47 1.69; Rh 1.61 1.73 1.00; Rh -1.16 0.09 -2.33; Rh -1.22 1.63 1.66; Si -0.18 -2.88 -0.01; Si -0.19 3.05 -0.01"}, "path": {"about": "Energies here are r²SCAN's with the quicker settings, over form A, which is the lowest with the final ones. These hops can be repeated without end, and each round advances the guest by 1.55 Å along [0 1 0] on average.", "forms": {"A": {"energy, eV": 0.0, "form": "The guest is on a site of Si, 0.15 Å from its centre. Empty site: Si (2.5 Å from the guest)."}, "B": {"energy, eV": 0.61, "form": "The guest is on a site of Si, 0.19 Å from its centre. Empty or shared sites: Si (2.8 Å from the guest), Si (2.8 Å from the guest). An atom of Si (2.3 Å from the guest) lies off the sites, 2.32 Å from an atom of Rh."}}, "hops": [{"from": "A", "to": "B", "in which": "an atom of Si moves 1.53 Å", "top, eV": 0.76}, {"from": "B", "to": "A", "in which": "an atom of Si moves 1.53 Å", "top, eV": 0.76}, {"from": "A", "to": "A", "in which": "the guest moves 2.42 Å", "top, eV": 0.64}]}, "run_times": ["r²SCAN relaxation of the perfect supercell, in our DFT code (96 atoms): 36 s on 16 vCPUs (AMD EPYC).", "r²SCAN single points at the full cutoff, on the fine mesh with a search for lower electronic states, and on the coarse mesh, in our DFT code, 10 runs (95 to 96 atoms): 32 to 74 s each on one H100.", "single points in PBEsol, RPBE, optB86b-vdW, in our DFT code, 4 runs (95 to 96 atoms): 8 to 31 s each on one H100.", "relaxations of a reference crystal or molecule in each functional, in our DFT code, 8 runs (1 to 8 atoms): 6 to 69 s each on 8 vCPUs (AMD EPYC).", "a search for forms and paths with the learned potential PET-OMat-S 1.0, which only proposes structures (95 atoms): 661 s on 8 vCPUs (Intel Xeon).", "a stretch of the search for the lowest path, which is many r²SCAN relaxations and elastic bands, in our DFT code (95 atoms): 126 s on one H100.", "a search for single sites' forms with the learned potential PET-OMat-S 1.0, which only proposes structures, 2 runs (95 to 96 atoms): 68 to 235 s each on 4 vCPUs (AMD EPYC).", "r²SCAN relaxations of one site, in our DFT code, 2 runs (95 to 96 atoms): 37 to 111 s each on 8 vCPUs (AMD EPYC, AMD EPYC 9755)."]}